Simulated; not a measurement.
{"formula": "SrSeO4", "space_group": "P2_1/c", "property": "the gap in a hybrid whose share of exact exchange follows the crystal's screening", "method": {"name": "a dielectric-dependent hybrid, starting from the crystal as relaxed in r²SCAN", "program": "dft", "run_in": "DD-r²SCANH with spin–orbit coupling", "in_general": "DD-r²SCANH is r²SCAN with a share 1/ε∞ of exact exchange at every range. Elements beyond Ni bring spin–orbit coupling, except beside some lanthanides. Zero-point motion, narrowing wide gaps by up to 1 eV, is omitted. Allowing for both, over 39 solids (Riemelmoser et al., 2026, Nat. Commun. 17, 8323) its mean error was 0.1 eV for gaps under 4.5 eV and 0.4 above. HSE06 rivals it only below 2 eV. The DFT code gives the permittivity and the levels, and our own scripts find the band edges among them.", "caveats": ["This hybrid has no fitted number, but its authors chose r²SCAN as its base by agreement with measured band gaps, and this crystal may have been among those compared."]}, "notes": ["The DFT code calculated the crystal as relaxed in r²SCAN, with no atom moved, in the dielectric-dependent hybrid DD-r²SCANH, which here is r²SCAN with 35.1% exact exchange at every range."], "structure": {"cell": {"a": 6.871, "b": 7.355, "c": 8.665, "beta": 127.03}, "sites": [["Sr", "4e", 0.1787, 0.1567, 0.2795], ["Se", "4e", 0.3085, 0.665, 0.1935], ["O", "4e", 0.1165, 0.6621, 0.6148], ["O", "4e", 0.1913, 0.5047, 0.2469], ["O", "4e", 0.3287, 0.6099, 0.0194], ["O", "4e", 0.4108, 0.2152, 0.1241]], "relaxed_in": "r²SCAN", "starting_structure": "a measured one from the Crystallography Open Database"}, "values": {"band_gap_by_DD-r²SCANH_in_eV": 8.15, "excess_of_the_least_direct_gap_over_the_band_gap_by_DD-r²SCANH_in_eV": 0.03, "electronic_permittivity_by_r²SCAN": 2.85}, "notes_on_the_results": {"notes": ["That share is the inverse of the electronic permittivity, which by perturbation theory in r²SCAN is 2.85, the mean of the principal values 2.79, 2.81 and 2.95.", "Band gap in DD-r²SCANH, with spin–orbit coupling: 8.15 eV, indirect, from the zone-boundary point k = (0.5, 0, 0) to Γ. The least direct gap is 8.18 eV, at Γ. Without the coupling the band gap is the same. The change that the coupling makes was found on a coarser k-mesh. Here k is in the reciprocal axes of the conventional cell."]}, "run_times": {"this_calculation": ["r²SCAN DFPT permittivity and Born charges with their ground state (24 atoms, 36 k-points, further k-points of its own for the field's response): 16 s on 16 vCPUs (AMD EPYC).", "r²SCAN-based global hybrid single point with band energies, 2 runs (24 atoms, bands at 6 k-points): 5.3 min (12 k-points) and 5.7 min (20 k-points) on 16 vCPUs.", "r²SCAN+SOC single point with band energies (24 atoms, 3×3×3 k-mesh, with a search for the band edges over many further k-points): 40 s on 16 vCPUs (AMD EPYC).", "r²SCAN-based global hybrid+SOC single point with band energies (24 atoms, 12 k-points, bands at 1 k-point): 3.4 min on 32 vCPUs (AMD EPYC).", "Together these used 5.0 vCPU-hours."]}}